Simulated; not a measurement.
{"formula": "K2UBr6", "space_group": "P-31m", "property": "relaxed structure and formation energy", "method": {"name": "r²SCAN+rVV10", "program": "dft", "known_error": "On compounds of Pa to Cm in our tests, with or without rVV10, it missed over 50 measured formation enthalpies by 0.07 to 0.08 eV per atom and 147 volumes by 2.2% on average. Its competing phases and elements may have used any of our builds. Put on one zero, their energies agreed within 0.13 meV per atom in nine of ten, but about one magnetic run in fifty ended in another state."}, "notes": ["A learned potential took the relaxation's first steps, and DFT finished it. No distortion of lower symmetry was looked for, except any that an order of spins or orbitals brings, so the crystal may be unstable against one.", "The values with spin–orbit coupling rest on a further run, with no atom moved and the spins started along c. All the others leave it out. With Pa to Cm we haven't tested the coupling's effect on the formation energy against measurement, and it can differ much between functionals and between programs.", "The hull is built from a list of measured and predicted phases of these elements, in the same method. Most of those were relaxed by a learned potential and then loosely by DFT, which in a few left the potential's cell as it was.", "In our tests the cohesive energies of Th to Cm missed by up to 1 eV per atom.", "The formation energy is relative to bcc K, α-U and solid Br₂.", "A partly filled 5f shell has several states in r²SCAN, and a calculation can end in one that is up to 0.1 eV per atom above the lowest, with another gap and another ranking of the magnetic orders.", "The moments on uranium are the spins alone, without the orbital moment, which opposes the spin and is usually as large or larger. The real moments on uranium, and their order, may be quite different, or they may vanish.", "Uranium has no stable isotope, so this crystal is radioactive.", "With spin–orbit coupling a gap in r²SCAN+rVV10 is usually too narrow, so it needn't be nearer the real one than the gap without.", "r²SCAN+rVV10 can choose the wrong magnetic order, or give one to a crystal that really has none."], "caution": "Some of these results are doubtful; see the notes after them.", "values": {"formation_energy_eV_per_atom": -1.775, "energy_above_hull_meV_per_atom": 49, "cohesive_energy_eV_per_atom": 3.63, "band_gap_eV": 1.04, "gap_is_direct": false, "least_direct_gap_eV": 1.09, "density_g_per_cm3": 3.8, "volume_Å3_per_atom": 38.61, "magnetic_order": "ferromagnetic", "kind_of_order_is_decided_in_this_method": false, "net_moment_μB_per_formula_unit": 2.0, "formation_energy_with_spin_orbit_eV_per_atom": -1.772, "band_gap_with_spin_orbit_eV": 0.74, "dimensions_of_bonding": 2, "is_polar": false, "nearest_neighbours_Å": {"U–Br": 2.79, "K–Br": 3.26}, "neighbours": {"K": "6 Br at 3.26 Å [KBr₆ octahedron, angles 74 to 98°]", "U": "6 Br at 2.79 Å [UBr₆ octahedron]", "Br": "1 U at 2.79 Å and 2 K at 3.26 Å"}, "lowest_mixture_of_other_formulas": [{"formula": "KUBr6", "space_group": "Cc", "share_of_atoms": 0.444, "formation_energy_eV_per_atom": -1.583, "structure_is_by_analogy": true}, {"formula": "K2UBr5", "space_group": "Pnma", "share_of_atoms": 0.444, "formation_energy_eV_per_atom": -1.916, "structure_is_from": "the Materials Project"}, {"formula": "KBr", "space_group": "Fm-3m", "share_of_atoms": 0.111, "formation_energy_eV_per_atom": -1.979, "structure_is_from": "the Materials Project"}], "energy_above_that_mixture_meV_per_atom": 0}, "structure": {"cell": {"a": 7.924, "c": 6.39}, "sites": [["K", "2c", "1/3", "2/3", 0], ["U", "1a", 0, 0, 0], ["Br", "6k", 0.2883, 0, 0.2508]], "relaxed_in": "r²SCAN+rVV10", "before_relaxation": {"source": "a calculated one, made by putting other elements into a structure from the Materials Project or the Crystallography Open Database and relaxing it with the learned potential PET-OMat", "space_group": "P-31m", "cell": {"a": 8.189, "c": 7.137}, "sites": [["K", "2c", "1/3", "2/3", 0], ["U", "1a", 0, 0, 0], ["Br", "6k", 0.282, 0, 0.2222]]}}, "notes_on_the_results": {"notes": ["Another state ties with parallel spins, which are shown by convention.", "The lowest orders that were compared lie within 1 meV per magnetic atom of each other, so in this method the crystal would order only below about 10 K, if at all, unless other pairs of spins couple more strongly.", "The strongest bonds, judged by their lengths, form layers, and the shortest contact between those is Br–Br at 3.92 Å.", "The crystal lies 49 meV per atom above another structure of this formula, one from Alexandria in space group P2_1/c. That structure has a formation energy of −1.824 eV per atom and 34.5 Å³ per atom, and is listed with 18 atoms in its primitive cell. On its own mesh of k-points, that structure's gap is 1.1 eV in r²SCAN+rVV10 (a full calculation may find another magnetic order, and a gap that differs by about 1 eV).", "The magnetic order is undecided, since the lowest states are too close to rank with confidence.", "The gap depends on the order: in r²SCAN+rVV10 and on the same k-points, another state, with opposed spins and no net moment, has a gap that is 0.06 eV wider.", "The band gap is indirect, from a point near k = (0.33, 0.33, 0.49) to M. Both edges of the gap belong to the majority spin. The least direct gap within one spin lies at M. r²SCAN puts the filled 5f levels of uranium too high and the empty ones too low, so the real gap may be much wider than r²SCAN's, as it was by 1.5 to 2 eV in our tests of three dioxides. Here k is in the reciprocal axes of the conventional cell.", "A run with spin–orbit coupling can settle in several states, so it was started both afresh and from the saved density of a run without the coupling. The start from the density gives the values with the coupling, since it ended 193 meV per uranium atom below the fresh start, which had a gap of 0.20 eV. These starts can't rule out a still lower state. Each run that read the density was on the DFT code, and its time includes a repeat of the run that saved it."]}, "run_times": {"relaxation_and_ground_state": ["r²SCAN+rVV10 single point, 8 runs: from 4 s (9 atoms, 3×3×3 k-mesh, light settings) to 18 s (9 atoms, 36 k-points, spin-polarised) on 4 vCPUs, summing to 77 s.", "r²SCAN+rVV10 single point, 3 runs (18 atoms, 32 k-points, spin-polarised, light settings): 9 to 12 s each on 16 vCPUs (AMD EPYC), summing to 32 s.", "r²SCAN+rVV10 relaxation, 5 runs (spin-polarised): from 27 s (9 atoms, 36 k-points, 2 steps) to 99 s (9 atoms, 36 k-points, 10 steps) on 16 vCPUs (AMD EPYC), summing to 4.9 min.", "r²SCAN+rVV10 single point with band energies, 2 runs (9 atoms, 192 k-points, spin-polarised): 13 s (bands at 46 k-points) and 20 s (bands at 24 k-points) on 16 vCPUs (AMD EPYC).", "r²SCAN+rVV10 single point with band energies (9 atoms, 3×3×3 k-mesh, bands at 16 k-points, spin-polarised): 10 s on 4 vCPUs (AMD EPYC).", "r²SCAN+rVV10+SOC single point with band energies, 2 runs (9 atoms, 3×3×3 k-mesh): 52 s (bands at 16 k-points) and 2.3 min (with a search for the band edges over many further k-points) on 16 vCPUs (AMD EPYC).", "r²SCAN+rVV10+SOC single point with band energies, 2 runs (9 atoms, 3×3×3 k-mesh): 2.6 min (bands at 16 k-points) and 13 min (with a search for the band edges over many further k-points) on 4 vCPUs (Intel Xeon).", "Together these used 3.6 vCPU-hours."]}}